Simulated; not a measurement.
{"material": "amorphous Al₆₀Y₂₆Si₁₄ oxynitride with 32% N", "nominal_atomic_percent": {"Al": 25.49, "N": 18.4, "O": 39.11, "Si": 5.95, "Y": 11.05}, "how_its_cells_were_made": "The learned potential PET-MAD-S 1.6 cooled 6 melts of about 100 atoms (starting temperature 3600 to 4100 K) at 80 to 91 K/ps, with its pressure corrected to DFT's, to 45% of their starting temperature, and then to 300 K in a few ps. VASP, in r²SCAN+rVV10 without spin, then relaxed each glass's atoms and volume at 0 K. Springs kept the hot anions from pairing. So fast a quench leaves more disorder than a real glass has, and the composition may really crystallise or unmix.", "cell": "Number 1 of 6. One cell's values scatter about the glass's.", "atoms_in_the_cell": {"Al": 25, "N": 18, "O": 39, "Si": 6, "Y": 11}, "structure": {"method": "A learned potential's quench, last relaxed in r²SCAN+rVV10 by our DFT code.", "cubic_cell_side_angstrom": 10.592, "positions_angstrom": {"Al": [[0.53, 8.31, 9.42], [0.89, 7.11, 2.48], [0.16, 1.36, 3.18], [4.79, 5.12, 5.47], [0.82, 5.59, 8.39], [5.81, 2.73, 6.74], [4.14, 9.36, 1.26], [10.43, 4.07, 4.07], [7.78, 0.23, 8.23], [1.98, 6.37, 4.81], [4.83, 2.85, 3.26], [3.25, 6.14, 9.35], [6.49, 10.22, 10.53], [6.21, 10.51, 3.13], [7.28, 6.52, 6.2], [7.0, 7.14, 1.53], [2.46, 3.12, 4.99], [3.72, 1.69, 0.76], [3.54, 6.7, 1.67], [9.62, 6.05, 0.49], [5.34, 8.27, 7.92], [2.74, 8.97, 6.1], [1.53, 9.85, 1.21], [1.33, 0.88, 5.72], [2.8, 2.95, 8.33]], "N": [[3.09, 0.18, 1.83], [1.78, 2.55, 6.7], [4.95, 6.65, 8.79], [8.8, 4.88, 3.94], [3.71, 3.13, 1.89], [5.57, 1.54, 0.04], [6.38, 5.67, 4.8], [8.31, 7.54, 2.75], [1.25, 9.87, 9.95], [6.1, 3.99, 9.45], [2.19, 1.46, 4.19], [7.49, 5.81, 7.87], [2.33, 2.12, 9.99], [4.42, 2.11, 7.94], [6.45, 3.6, 2.78], [3.49, 9.5, 4.53], [3.28, 5.45, 0.42], [7.03, 1.92, 7.97]], "O": [[7.03, 10.16, 4.57], [10.05, 2.44, 8.05], [0.09, 6.76, 4.02], [9.98, 8.07, 8.09], [5.25, 4.48, 7.04], [5.35, 9.12, 2.5], [10.08, 2.86, 5.4], [8.37, 0.12, 9.94], [1.54, 7.68, 5.93], [8.94, 1.53, 3.2], [5.34, 6.58, 1.97], [1.64, 10.2, 6.85], [8.7, 7.24, 5.46], [7.84, 5.94, 0.42], [0.47, 3.09, 2.77], [0.01, 4.8, 7.07], [10.17, 5.3, 9.59], [2.48, 6.6, 3.08], [7.15, 8.53, 0.42], [0.33, 5.73, 1.57], [2.43, 4.71, 8.45], [6.64, 9.42, 8.57], [2.88, 8.2, 1.09], [10.53, 0.23, 4.77], [3.85, 9.01, 7.47], [0.54, 8.77, 2.22], [9.84, 7.79, 0.04], [4.89, 1.08, 3.55], [4.18, 3.55, 4.83], [1.5, 4.61, 4.72], [3.71, 6.43, 5.33], [6.95, 3.03, 5.34], [8.89, 10.42, 6.97], [7.15, 0.17, 1.68], [1.71, 7.03, 8.99], [0.22, 0.56, 1.56], [6.15, 7.86, 6.41], [9.27, 2.91, 0.09], [4.72, 9.67, 10.25]], "Si": [[9.01, 6.6, 3.95], [5.71, 2.3, 9.12], [7.19, 4.3, 4.16], [3.32, 0.3, 3.59], [0.2, 3.21, 6.84], [5.92, 5.32, 8.36]], "Y": [[3.11, 10.56, 8.82], [7.84, 2.26, 1.51], [1.76, 3.92, 1.06], [5.28, 4.51, 0.89], [8.09, 7.65, 9.15], [10.19, 8.83, 6.09], [9.05, 9.38, 1.58], [10.59, 1.25, 9.94], [8.51, 3.89, 8.87], [8.37, 1.13, 5.28], [5.26, 7.96, 4.39]]}}, "density": {"method": "The volume that VASP's r²SCAN+rVV10 gave after the learned potential's quench.", "known_error": "It was 4% from the measured density (root mean square) in 45 oxide glasses and dense films.", "g_per_cm3": 3.77}, "thermal_conductivity": {"method": "Calculated by the harmonic theory of Allen and Feldman, in r²SCAN+rVV10 without spin, by our plane-wave PAW DFT code. That relaxed the cell's atoms again at its volume, to 0.003 eV/Å, and found its force constants by perturbation theory, at 500 eV and Γ. They were interpolated to 4×4×4 wavevectors, with the long-ranged forces of the Born charges. A mode's diffusivity sums its couplings to the others by the heat flux, and we gave that sum's delta function a Gaussian's standard deviation of 1.4 meV, which is four spacings of the lower half of the modes. The modes have Bose–Einstein statistics, and the structure is frozen at every temperature. Anharmonicity, the long free paths of sound waves, any electrons' heat and a film's interfaces are left out.", "known_error": "It usually reads low, and it failed its check on films. For about 55 bulk oxide glasses at room temperature, it gave a median 0.8 of the measured value, and 0.65 to 1.1 for eight in ten. About a quarter of those were measured as diffusivities, which we multiplied by our own heat capacities. For 19 oxide and nitride films the median was 0.8 too, but that range was 0.5 to 1.6, and it predicted the changes between one laboratory's films no better than assuming none. In–Zn and In–Ga–Zn oxides read 0.45 to 0.75, and no oxide of Hf or Zr could be checked. Other temperatures are nearly unchecked, and the cold values can be much lower still, as Si₃N₄'s was at 100 K.", "at_300_k_w_per_m_k": 1.05, "along_x_y_and_z_at_300_k_w_per_m_k": [1.13, 1.02, 1.0], "by_temperature_w_per_m_k": {"100 K": 0.453, "150 K": 0.675, "200 K": 0.84, "250 K": 0.961, "300 K": 1.05, "400 K": 1.16, "500 K": 1.23, "600 K": 1.27}}, "dielectric_response": {"method": "Perturbation theory in r²SCAN+rVV10 by our DFT code, on a shifted 2×2×2 mesh, with the ions' part from the harmonic modes at Γ. One soft mode can dominate that part in a cell.", "known_error": "These weren't themselves checked against measurements. In 356 oxide cells both constants were a median 2% above those of a method in VASP, whose static constant erred by about 25% against measured oxides. That one was 1.6 to 1.8 times too high for five of nine films with much La or Zr, and only 0.4 to 0.6 of the four highest measured constants, those of Nb₂O₅, SrTa₂O₆, LaLuO₃ and a bismuth borate.", "electronic_dielectric_constant": 3.63, "static_dielectric_constant": 11.9, "mean_born_charges_e": {"Al": 2.71, "N": -2.42, "O": -2.1, "Si": 2.98, "Y": 3.64}}, "run_times": ["r²SCAN+rVV10 relaxation, perturbation theory with a field and Allen–Feldman sums in our DFT code (99 atoms): 425 s on 16 vCPUs (AMD EPYC)."]}